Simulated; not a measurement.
{"formula": "Y2AlSi", "space_group": "P2_1/m", "property": "relaxed structure and formation energy", "method": {"name": "r²SCAN", "program": "dft", "known_error": "On alloys and other crystals with few anions or none in our tests, it missed measured formation enthalpies by 0.05 eV per atom and volumes by 1.5% on average. Its competing phases and elements may have used any of our builds. Put on one zero, their energies agreed within 0.13 meV per atom in nine of ten, but about one magnetic run in fifty ended in another state."}, "notes": ["A learned potential took the relaxation's first steps, and DFT finished it. No distortion of lower symmetry was looked for, except any that an order of spins or orbitals brings, so the crystal may be unstable against one.", "The hull is built from a list of measured and predicted phases of these elements, in the same method. Most of those were relaxed by a learned potential and then loosely by DFT, which in a few left the potential's cell as it was.", "In our tests the cohesive energies of 22 transition metals missed by 0.4 eV per atom on average, and a compound carries its elements' errors in proportion.", "The states at the Fermi level are averaged over about 0.1 eV.", "A label such as Y1 counts that element's sites, in the structure's order.", "The formation energy is relative to hcp Y (ferromagnetic in r²SCAN, unlike the real metal; the moments lower that metal by about 40 meV per Y atom), fcc Al and diamond Si."], "caution": "Some of these results are doubtful; see the notes after them.", "structure": {"cell": {"a": 5.853, "b": 3.978, "c": 8.486, "beta": 107.92}, "sites": [["Y", "2e", 0.2031, 0.25, 0.4239], ["Y", "2e", 0.7194, 0.25, 0.9338], ["Al", "2e", 0.639, 0.25, 0.2854], ["Si", "2e", 0.1443, 0.25, 0.7886]], "relaxed_in": "r²SCAN", "before_relaxation": {"source": "a calculated one from the Alexandria database", "space_group": "P2_1/m", "cell": {"a": 5.84, "b": 3.981, "c": 8.483, "beta": 107.62}, "sites": [["Y", "2e", 0.2023, 0.25, 0.4241], ["Y", "2e", 0.7186, 0.25, 0.9337], ["Al", "2e", 0.6377, 0.25, 0.2866], ["Si", "2e", 0.1419, 0.25, 0.7899]]}}, "values": {"formation_energy_eV_per_atom": -0.733, "energy_above_hull_meV_per_atom": 5, "cohesive_energy_eV_per_atom": 4.86, "band_gap_eV": 0.0, "states_at_fermi_level_per_eV_per_atom": 0.35, "unenhanced_sommerfeld_coefficient_mJ_per_K2_per_mol_of_atoms": 0.83, "density_g_per_cm3": 4.11, "volume_Å3_per_atom": 23.5, "magnetic_order": "antiferromagnetic", "kind_of_order_is_decided_in_this_method": true, "net_moment_μB_per_formula_unit": 0.0, "dimensions_of_bonding": 3, "is_polar": false, "nearest_neighbours_Å": {"Al–Si": 2.54, "Y–Si": 3.0}, "neighbours": {"Y1": "3 Si (2 at 3.01 and 1 at 3.22 Å), 4 Al (2 at 3.08, 1 at 3.12 and 1 at 3.15 Å) and 8 Y at 3.63 to 3.98 Å", "Y2": "4 Si (2 at 3.00, 1 at 3.10 and 1 at 3.21 Å), 3 Al (2 at 3.07 and 1 at 3.16 Å) and 6 Y (2 at 3.69, 2 at 3.71 and 2 at 3.77 Å)", "Al": "2 Si at 2.54 Å (103° apart) and 7 Y at 3.07 to 3.16 Å", "Si": "2 Al at 2.54 Å (103° apart) and 7 Y at 3.00 to 3.22 Å"}, "shortest_distances_of_other_pairs_Å": {"Al–Al": 3.98, "Si–Si": 3.98}, "lowest_mixture_of_other_formulas": [{"formula": "Y5Si3", "space_group": "P6_3/mcm", "share_of_atoms": 0.5, "formation_energy_eV_per_atom": -0.784, "structure_is_from": "the Materials Project"}, {"formula": "YAl2", "space_group": "Fd-3m", "share_of_atoms": 0.375, "formation_energy_eV_per_atom": -0.581, "structure_is_from": "the Materials Project"}, {"formula": "YSi", "space_group": "Cmcm", "share_of_atoms": 0.125, "formation_energy_eV_per_atom": -0.9, "structure_is_from": "the Materials Project"}], "energy_above_that_mixture_meV_per_atom": -11}, "notes_on_the_results": {"notes": ["The crystal lies 5 meV per atom above another structure of this formula, one built by analogy with a form of Pr₂AlSi, in space group Amm2. That structure has a formation energy of −0.738 eV per atom and 23.5 Å³ per atom, and is listed with 4 atoms in its primitive cell. On its own mesh of k-points, that structure's gap is zero in r²SCAN.", "Only some starts reach its moments, and DFT often gives such a metal moments that the real one lacks, so this one's may not be real."]}, "run_times": {"relaxation_and_ground_state": ["The learned potential PET-MAD, first guess at the structure, which DFT may not use (8 atoms): 15 s on 4 vCPUs (AMD EPYC).", "r²SCAN single point, 8 runs (8 atoms): from 11 s (168 k-points, light settings) to 84 s (168 k-points, spin-polarised, light settings) on 4 vCPUs (Intel Xeon), summing to 4.9 min.", "r²SCAN single point, 6 runs: from 6 s (8 atoms, 486 k-points) to 42 s (8 atoms, 486 k-points, spin-polarised) on 16 vCPUs, summing to 2.3 min.", "r²SCAN relaxation, 3 runs: from 10 s (8 atoms, 240 k-points, 5 steps) to 32 s (16 atoms, 270 k-points, spin-polarised, 5 steps) on 16 vCPUs, summing to 55 s.", "r²SCAN single point with band energies (16 atoms, 270 k-points, bands at 190 k-points, spin-polarised): 49 s on 16 vCPUs (Intel Xeon).", "Together these used 85 vCPU-minutes."]}}